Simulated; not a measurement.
{"what": "The passage of one Cu atom through graphene with a divacancy whose 4 rim atoms are replaced by N.", "series": ["Metals through graphene with a divacancy whose 4 rim atoms are replaced by N (the metal changes)", "Cu through openings in graphene (the opening changes)"], "method": "Plane-wave PAW DFT in our DFT code, with a smooth cutoff about 510 eV, Gaussian smearing of 0.05 eV, a dipole correction and a search for lower electronic states at each minimum and top. Structures, and every value that names no other method, are from r²SCAN+rVV10 on a shifted 2×2 k-mesh, at its own lattice constant. The values of HSE06+rVV10, rev-vdW-DF2, RPBE are single points at those structures, and not their own minima or saddles. HSE06's rVV10 has our DFT code's own fitted damping. RPBE has no dispersion. Each value under energies includes the change that r²SCAN+rVV10 gave on a shifted 4×4 k-mesh. The periodic cell is neutral, with one guest, and the sheet free-standing, with no substrate, metal film or field. Energies are static, with no zero-point or thermal terms, and with collinear spin and no spin–orbit coupling.", "search": "The learned potential PET-MAD-S 1.6 proposed the structures: it dropped the atom on up to ten spots of each face (or of one, where they're alike) and put it at 16 random places in the sheet, all within 2.5 Å of the defect's middle. The minima and tops given here were then relaxed in r²SCAN+rVV10, with every atom free and the cell fixed, the tops by a climbing elastic band. The atom was also dropped into the widest channel in r²SCAN+rVV10 itself. The path is the lowest over all those hops, which may be joined through copies by symmetry. Hops that looked far lower than the highest weren't climbed. No path was tried on which the atom stays behind in place of one of the sheet's, so a lower route may exist.", "lab_check": "The barriers are unchecked, as we found no measured one for a metal's passage through a known opening. Against related measurements, mostly on supported sheets or bulk crystals, r²SCAN+rVV10 missed two of our marks. Taking a top under the free atom's energy plus 0.3 eV as passable, it gave 4 of 5 reported outcomes (3 of them inferred with DFT's help), but not the only one that was blocked, Au at bilayer silica. For K on graphene it gave a binding 46% (0.46 eV) stronger, and a height just over 7% lower, than those on graphite, against marks of 25% and 7%. It met our marks on 6 bond lengths in graphene's holes (1.2% off on average; 4 are EXAFS fits of N-doped carbon powders) and on adatoms' sites and magnetism (5 of 6 right, but not Co's site).", "known_errors": "The search can miss a lower path or minimum. A second one, with other random starts and twice the effort, moved 5 of 58 random cases' barriers by over 0.1 eV: one down by 0.4 eV (53%), and four up by 8 to 14%. Another learned potential led DFT to a barrier over 0.1 eV lower in 2 of 27 (by 4 to 5%), and to such a deeper minimum in 1 of 28 (by 7% of its binding). Cells about twice as large moved 10 barriers by 0.05 eV on average (1.5% of their mean, but 45% of the smallest), and their binding energies by up to 7%, though the cases that depend most on the k-mesh weren't among them. In 4 cases VASP, on the same structures, differed by up to 0.02 eV in the barrier (at most 8%) and up to 0.13 eV in the binding energy (29% of that one).", "definitions": "A minimum counts if the guest has pulled none of the sheet's atoms from its place and lies within 3.3 Å of the defect's axis, or else only where no other was found. A landing is the lowest such one that an atom dropped from that side relaxed into, which can lie within the sheet, or at which the proposed paths stopped at over 0.5 Å from the middle on that side, if the way from there has the same top. A barrier is the path's top over that landing, so it leaves out the energy to get away again afterwards. The binding energy is the free atom's and the empty sheet's, less that of the deepest minimum that counts, which needn't lie on the path. A height is over the sheet's middle plane, as that lies about the atom. The solid metal is fcc Cu.", "empty_sheet": {"cell": "C66N4", "unstrained_lattice_constant_A": 2.455, "faces_are_alike": true, "widest_straight_channel_radius_to_the_nuclei_A": 1.92, "buckling_A": 0.3, "cell_moment_muB": {"r²SCAN+rVV10": 0.0, "HSE06+rVV10": 0.0, "rev-vdW-DF2": 0.0, "RPBE": 0.0}, "work_function_of_the_upper_face_eV": 4.51, "about": "This is the lowest form that was found from starts near the plain cut. One whose atoms have hopped to other sites could be lower.", "largest_move_as_the_opening_relaxed_A": 0.17}, "free_atom_moment_muB": {"r²SCAN+rVV10": 1.0, "HSE06+rVV10": 1.0, "rev-vdW-DF2": 1.0, "RPBE": 1.0}, "outcome": "From above the atom relaxes as far as it does from below, so no barrier was found on the way in. What holds it back is the depth of its minimum. In r²SCAN+rVV10 the opening holds the atom 5.4 eV more tightly than the perfect sheet does, so getting away costs more than passing.", "energies": {"barrier_from_above_eV": {"r²SCAN+rVV10": 0.0}, "binding_energy_eV": {"r²SCAN+rVV10": 6.04, "HSE06+rVV10": 5.55, "rev-vdW-DF2": 5.24, "RPBE": 4.37}, "deepest_minimum_over_the_solid_metal_eV": {"r²SCAN+rVV10": -1.9}, "deepest_minimum_over_an_adatom_on_the_perfect_sheet_eV": {"r²SCAN+rVV10": -5.41, "HSE06+rVV10": -5.3, "rev-vdW-DF2": -4.86, "RPBE": -4.47}}, "agreement": {"binding_energy": "The 4 functionals span 1.67 eV (28% of r²SCAN+rVV10's value), and agree on the sign."}, "landing_from_above": {"height_A": 0.0, "nearest_neighbours_A": {"N": [1.91, 1.91, 1.91, 1.91]}, "guest_hirshfeld_moment_muB": 0.59, "guest_bader_charge_e": 1.06, "largest_move_of_a_sheet_atom_A": 0.18, "cell_moment_muB": {"r²SCAN+rVV10": 1.0, "HSE06+rVV10": 1.0, "rev-vdW-DF2": 1.0, "RPBE": 1.0}, "work_function_of_the_upper_face_eV": 4.18}, "structures": {"about": "Cartesian positions in Å, from r²SCAN+rVV10, of the guest and of 24 of the sheet's atoms about its way.", "cell": [[14.728, 0.0, 0.0], [-7.364, 12.755, 0.0], [0.0, 0.0, 14.0]], "empty": ["C -1.75 2.47 -0.07", "N -0.57 1.83 -0.15", "C -1.82 3.90 -0.04", "C 1.82 -3.90 0.04", "N 0.57 -1.83 0.15", "C 1.75 -2.47 0.06", "N 1.87 0.43 -0.15", "C 3.02 -0.27 -0.07", "C 0.58 2.49 -0.12", "C 1.87 1.75 -0.12", "C -0.60 4.62 -0.04", "C 0.62 3.91 -0.06", "C 2.99 -1.72 0.00", "C 4.29 0.38 -0.04", "C 3.08 2.50 -0.06", "C -4.29 -0.38 0.04", "C -4.30 -1.79 0.05", "C -3.08 -2.50 0.06", "C -3.02 0.27 0.06", "N -1.87 -0.43 0.15", "C -2.99 1.72 0.00", "C -0.62 -3.91 0.06", "C -1.87 -1.75 0.12", "C -0.58 -2.49 0.12"], "landing_from_above": ["Cu 0.00 0.00 0.01", "C -1.74 2.46 0.01", "N -0.52 1.84 0.01", "C -1.80 3.89 0.01", "C 1.80 -3.89 -0.01", "N 0.52 -1.84 0.00", "C 1.74 -2.46 0.00", "N 1.85 0.47 0.02", "C 3.00 -0.28 0.02", "C 0.64 2.55 0.02", "C 1.88 1.83 0.02", "C -0.60 4.63 0.01", "C 0.64 3.94 0.01", "C 2.97 -1.71 0.01", "C 4.27 0.38 0.02", "C 3.09 2.52 0.02", "C -4.27 -0.38 0.00", "C -4.31 -1.80 -0.01", "C -3.09 -2.52 -0.02", "C -3.00 0.28 0.00", "N -1.85 -0.47 0.00", "C -2.97 1.71 0.00", "C -0.64 -3.94 -0.02", "C -1.88 -1.83 -0.01", "C -0.64 -2.55 -0.01"]}, "run_times": ["relaxation with r²SCAN+rVV10 in our DFT code (2 atoms): 4 s on 8 vCPUs (AMD EPYC).", "starting structures, relaxed by the learned potential PET-MAD-S 1.6 (70 atoms): 80 s on 4 vCPUs (AMD EPYC).", "r²SCAN+rVV10 relaxations in our DFT code, with searches for lower electronic states, 8 runs (70 to 71 atoms): 108 to 230 s each on 16 vCPUs (AMD EPYC).", "a search for resting places and paths, by the learned potential PET-MAD-S 1.6 (71 atoms): 134 s on 8 vCPUs (AMD EPYC).", "single points in our DFT code, with searches for lower electronic states, by r²SCAN+rVV10, rev-vdW-DF2, RPBE, 3 runs (1 to 71 atoms): 37 to 377 s each on 16 vCPUs (AMD EPYC).", "HSE06+rVV10 single point in our DFT code, started from r²SCAN+rVV10's, with searches for lower electronic states (71 atoms): 26 s on one H100.", "HSE06+rVV10 single point in our DFT code, started from r²SCAN+rVV10's, with searches for lower electronic states, 2 runs (1 to 70 atoms): 18 to 43 s each on one H200.", "r²SCAN+rVV10 relaxation of the solid metal in our DFT code (1 atoms): 9 s on 8 vCPUs (AMD EPYC)."]}